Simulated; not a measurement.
{"formula": "LaMnCoP2", "space_group": "I-4m2", "property": "altermagnetism and spin splitting", "method": {"name": "r²SCAN", "program": "dft", "known_error": "Its classing of a given order agreed with a second analysis for all 137 antiferromagnets in our tests, so it is as sure as the calculated order and structure."}, "notes": ["The remaining notes are on the crystal's structure and ground state.", "r²SCAN puts the magnetic metals Cr, Fe and Co too low in energy beside many of their compounds, so one that has been made can seem unstable, most of all where that element is among its competing phases.", "r²SCAN can give a metal moments that are too large, or that the real one lacks, and can choose the wrong order."], "caution": "The crystal's structure or ground state is in some doubt; see the notes after the results.", "values": {"is_altermagnet": false, "largest_spin_moment_within_a_sphere_μB": 2.86}, "structure": {"cell": {"a": 3.826, "c": 11.583}, "sites": [["La", "2a", 0, 0, 0], ["Mn", "2c", 0, 0.5, 0.25], ["Co", "2d", 0, 0.5, 0.75], ["P", "4e", 0, 0, 0.3588]], "relaxed_in": "r²SCAN", "starting_structure": "a calculated one from the Open Quantum Materials Database"}, "ground_state": {"method": "r²SCAN", "program": "dft", "energy_above_hull_meV_per_atom": 133, "magnetic_order": "antiferromagnetic"}, "notes_on_the_results": {"notes": ["In the calculated order, spins are opposed in half of the Co–Mn pairs at 2.71 Å and in all of the Co–Co pairs at 3.83 Å. The real crystal's pattern can be another.", "It isn't an altermagnet, since a translation takes one spin's atoms to the other's, which makes the two spins' bands the same at every k-point. None of the orders that were searched is one.", "The remaining notes are on the crystal's structure and ground state.", "In its magnetic order, a distortion strains the crystal by up to 0.6%, which is averaged out in the structure that is given."]}}